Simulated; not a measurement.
{"formula": "CeRu4Sb12", "space_group": "Im-3", "property": "electric field gradients and quadrupole couplings", "method": {"name": "r²SCAN", "program": "dft", "known_error": "In our tests on 74 crystals, none a known magnet or with a U, 83 quadrupole couplings lay typically 10% from the measured ones, but small ones can be far off, and in four salts with nearly degenerate d orbitals Fe's Mössbauer splittings were mostly 1.6 to 3 times too large."}, "notes": ["The gradients are for atoms at rest. Vzz is the tensor's principal value of largest size. A coupling is the size of eQVzz/h, for the isotope's tabulated quadrupole moment Q (Stone, IAEA, INDC(NDS)-0833, 2021).", "Spin–orbit coupling is left out, which can move the gradients at and beside Ce and Sb. In our tests it moved some heavy elements' by next to nothing, and Bi's in Bi₂Se₃ by over half.", "The gradients are those of the magnetic state, whose order, uneven filling of the orbitals or slight distortion can give a site a gradient or an asymmetry that the structure's symmetry forbids. Where it makes a site's atoms differ, the largest is given. An NQR line leaves out the hyperfine field of that order, which would split it.", "The remaining notes are on the crystal's structure and ground state.", "r²SCAN leaves the 4f electron of trivalent Ce at the Fermi level, which can make an insulator a metal. A partly filled 4f shell has several states in r²SCAN, and a calculation can end in one that is up to 0.1 eV per atom above the lowest.", "r²SCAN can give a metal moments that are too large, or that the real one lacks, and can choose the wrong order."], "caution": "Some of these results are doubtful; see the notes after them.", "values": {"sites": {"Ce": {"Vzz_1e21_V_per_m2": 0.0}, "Ru": {"Vzz_1e21_V_per_m2": 5.72, "asymmetry": 0.0, "isotope": "101Ru", "quadrupole_coupling_size_MHz": 63.6, "highest_NQR_line_MHz": 19.1}, "Sb": {"Vzz_1e21_V_per_m2": -19.0, "asymmetry": 0.4, "Vzz_axis": "along ⟨100⟩", "isotope": "121Sb", "quadrupole_coupling_size_MHz": 249, "highest_NQR_line_MHz": 72.6}}}, "structure": {"cell": {"a": 9.327}, "sites": [["Ce", "2a", 0, 0, 0], ["Ru", "8c", 0.25, 0.25, 0.25], ["Sb", "24g", 0, 0.1579, 0.3409]], "relaxed_in": "r²SCAN", "starting_structure": "a calculated one from the Materials Project"}, "ground_state": {"method": "r²SCAN", "program": "dft", "energy_above_hull_meV_per_atom": 0, "magnetic_order": "antiferromagnetic"}, "notes_on_the_results": {"notes": ["By Löwdin's projections, Sb's p orbital along the axis of Vzz holds 1.18 electrons, and the two across it 1.04 each on average. These counts move charge from anions to cations, so they compare only between sites with like neighbours, and to about 0.03 electron. In our tests an imbalance of under 0.2 electron followed the gradient poorly.", "At Ru, a coarser mesh of k-points may change the gradient by up to a quarter, or by 0.04 × 10²¹ V/m² where it is small."]}, "run_times": {"this_property": ["r²SCAN single point with electric field gradients, 2 runs (34 atoms, spin-polarised): 75 s (5×5×5 k-mesh) and 1.9 min (128 k-points) on 16 vCPUs (AMD EPYC).", "r²SCAN single point (34 atoms, 108 k-points, spin-polarised): 8.7 min on 16 vCPUs (AMD EPYC).", "Together these used 3.2 vCPU-hours."]}}